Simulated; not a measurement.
{"formula": "Cs3WCl7", "space_group": "P4/mbm", "property": "band gap", "method": {"name": "HSE06, without phonons or spin–orbit coupling", "program": "dft", "known_error": "In our one test on a magnet of a 4d or 5d metal HSE06's gap was about 2 eV wider than the measured one, and in 44 magnetic insulators of 3d metals it missed by 0.7 eV on average."}, "notes": ["Spin–orbit coupling, which is left out, may change this gap.", "An atomic sphere holds only a third to three quarters of a 4d or 5d ion's spin.", "The remaining notes are on the crystal's structure and ground state.", "The magnetic orders were compared without spin–orbit coupling, which is strong on W, and can change which is lowest.", "r²SCAN+U+rVV10 can choose the wrong magnetic order, or give one to a crystal that really has none."], "caution": "The crystal's structure or ground state is in some doubt; see the notes after the results.", "structure": {"cell": {"a": 9.992, "c": 7.123}, "sites": [["Cs", "2a", 0, 0, 0], ["Cs", "4h", 0.1793, 0.6793, 0.5], ["W", "2d", 0, 0.5, 0], ["Cl", "2b", 0, 0, 0.5], ["Cl", "4g", 0.1716, 0.6716, 0], ["Cl", "8k", 0.3819, 0.8819, 0.2375]], "relaxed_in": "r²SCAN+U+rVV10 (U = 3 eV on W)", "starting_structure": "a calculated one from the Alexandria database"}, "values": {"band_gap_eV": 1.4, "gap_type": "direct", "valence_top_at": "M", "conduction_bottom_at": "M", "least_direct_gap_eV": 1.4, "band_gap_with_spin_orbit_eV": null, "sizes_of_the_largest_moments_within_atomic_spheres_μB": {"W": 1.21}}, "ground_state": {"method": "r²SCAN+U+rVV10", "program": "dft", "energy_above_hull_meV_per_atom": 37, "band_gap_eV": 1.63, "band_gap_with_spin_orbit_eV": 1.64, "magnetic_order": "antiferromagnetic", "kind_of_order_is_decided_in_this_method": false}, "notes_on_the_results": {"notes": ["The conduction bands are as low at Γ, to within 0.01 eV.", "HSE06 with spin–orbit coupling isn't set up here for magnets. The change that the coupling makes in r²SCAN+U+rVV10 would leave a gap of 1.42 eV, but what it does to this partly filled shell there needn't hold in HSE06.", "The remaining notes are on the crystal's structure and ground state.", "The magnetic order is undecided, since the lowest states are too close to rank with confidence. The spins lie 7.1 Å or more apart and hardly couple, so they would be paramagnetic at all but the lowest temperatures.", "The gap in r²SCAN+U+rVV10 may be too narrow, but a U on Mo or W can also open a gap in a crystal that is really a metal."]}, "run_times": {"this_property": ["HSE06 single point with band energies, 2 runs (22 atoms, 3×3×3 k-mesh, bands at 6 k-points, spin-polarised): 77 to 85 s each on 32 vCPUs (Intel Xeon).", "PBEsol+U single point, 2 runs (22 atoms, 4 k-points, spin-polarised): 7 to 8 s each on 4 vCPUs (AMD EPYC).", "PBEsol+U search for the lowest filling of the orbitals (22 atoms, 4 k-points, spin-polarised, light settings): 2.8 min on 4 vCPUs (AMD EPYC).", "Together these used 99 vCPU-minutes."]}}